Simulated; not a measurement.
{"film": "amorphous In–Ga–Zn oxide (In:Ga:Zn = 10:1:1)", "defect": "one H in an oxygen vacancy", "series": "Single H atoms in oxygen vacancies in amorphous In–Ga–Zn oxide (In:Ga:Zn = 10:1:1), from site to site", "method": "Plane-wave PAW DFT in our DFT code, at the one k-point (¼, ¼, ¼) and at the film's own fixed lattice. r²SCAN found the structures, with the middle of a smooth cutoff at 330 eV in the searches and then at 540 eV. HSE06, DD-PBE0 and HISS are single points at those structures, at 510 eV. DD-PBE0 has 1/ε∞ = 0.25 of exact exchange, by the film's calculated ε∞, and HISS is a double range-separated hybrid. An even number of electrons was relaxed without spin, and then tested for a lower magnetic state in r²SCAN, but in the hybrids only at saddles with a narrow gap. \"HSE06, relaxed\" is no single point, but has each structure converged again in HSE06. At each charge DFT relaxed starting structures about the site, and for a full shell that stayed there a learned potential proposed more. The lowest form at the site was taken, which needn't be the lowest in the cell. Where hops were searched, it then settled, step by step, into any lower minimum that it reaches with its electrons kept, either over less than 0.2 eV or, if that minimum is no hop away, by a way no higher than its lowest hop. Values are for the settled form unless they say otherwise. Only forms with the H on metal were searched, and a hydroxyl beside trapped electrons may lie lower. Further electrons count as the defect's if a metal within 4.2 Å of the H has a good share of them, so their trap may be a new bond beside it. Some starts at −1 moved metals or an O by 1 to 3 Å to make room for one, and how fast such a form arises is unknown. The learned potential followed up only the first round of those starts, and only where that gave a new or lower form. A formation energy has the Fermi level at the conduction edge, counts O from ½O₂ and H from ½H₂ at rest, and has Kumagai and Oba's correction for a charge's images. A level (q/q′) is the Fermi level at which those charges tie. Levels are counted from the same method's conduction edge in the perfect cell, with its atoms at rest, so a negative one is in the gap and a positive one in the band. That edge is at Γ, from a 2×2×2 mesh. Electrons that spread over more than a quarter of the atoms are the band's, and give no value. Atoms' shares and charges, lengths and harmonic wavenumbers are r²SCAN's. A free energy adds the ideal gas and three modes for each atom that comes or goes, and no other change in the film's vibrations or edges. To see whether the glass itself had relaxed, each full shell's form was undone, with any missing O put back in the best of up to 25 holes. A form one hop away wasn't, and may include such a gain. It's the end of one of the lowest few hops, and others may end lower. In, Ga and Zn count as bonded to O within 2.65, 2.35 and 2.5 Å, and to H within 2.45, 2.2 and 2.25. A bond to O is broken or made if it passes that by 0.15 Å on both sides. Coordinates are in Å from the O, the vacant site, the H or the middle of two H.", "film's_making": "The film is modelled by 7 cubic, periodic and stoichiometric cells of 177 atoms, with no surface and no hydrogen of their own. A learned potential cooled each from a melt, at 30 K/ps from 1,900 to 700 K, at no pressure. Most compositions were cooled more slowly, but those like this one then tend to crystallise. 1 more of this film's cells was dropped for beginning to crystallise. r²SCAN relaxed the cells to zero pressure, though a cube keeps a shear stress of about 1 GPa, and aged them: it put a vacancy (neutral, and +2) or a proton at each O, or a hydride beside each metal atom, relaxed, undid that and relaxed again, and kept any form that was over 0.04 eV lower with no O–O or metal–metal bond. A wider search can still find lower ones. A sputtered or ALD film isn't made so, and its structure may differ.", "known_errors": "At 34 sites r²SCAN's search was repeated with twice the effort and another seed. Of their 60 forms, 49 kept their energy within 0.05 eV. Seven came out lower, by up to 0.4 eV (about 30% of r²SCAN's gap), and four higher, by up to 0.75. Forms in five compositions were relaxed again in cells eight times as large, in r²SCAN at the lower cutoff and with no new search. Some bare vacancies then gave their electrons to the band, and fell by 0.4 to 1.5 eV (30% of r²SCAN's gap or more), so the small cell can hold forms that a film wouldn't. They were all three neutral ones whose filled level lay within 0.3 eV of the conduction edge, three of 13 from there to 0.7, and seven of nine at +1 within 0.6, but none of 13 deeper forms. With electrons kept at the defect, 39 levels moved by 0.05 eV (root mean square; 4% of that gap), and 81 formation energies by 0.06, but 20 others, in which more than five atoms move over 0.5 Å, by 0.18 (15%). At the same structures, 16 r²SCAN levels differed in VASP by 0.04 eV, and 40 formation energies by 0.07 (root mean squares; 3 and 5% of the gap). From each method's conduction edge, 29 levels lay on average 0.57 eV higher in r²SCAN than in the RPA with G₀W₀'s edge, and 0.40 higher in HSE06 (19 and 14% of G₀W₀'s gap). DD-PBE0's and HISS's differed from the RPA's by 2 and 5% of it (root mean squares), though their gaps are 17% wider. Those tests were made before starts that rearrange the film were added at −1. With about twice the starts, that form's energy then stayed within 0.05 eV at 11 of 16 sites, fell at two, by up to 0.7 eV (about half of r²SCAN's gap), and rose at three, by up to 0.5. In cells eight times as large, 20 forms with two electrons trapped beside one H were relaxed again too. Five of the nine whose filled level lay over r²SCAN's conduction edge or within 0.3 eV of it gave them to the band, but none of 11 deeper ones. With their electrons kept, their levels moved by 0.05 eV (root mean square; 3% of r²SCAN's gap). ", "lab_check": "We found no measured thermodynamic level or formation energy of this defect in an amorphous film, so those and their trends with composition are unchecked. In crystalline ZnO, r²SCAN makes H on an O site a shallow donor, as is observed. Five of hydrogen's harmonic wavenumbers in crystalline ZnO and In₂O₃ were 5.3% from measured ones in r²SCAN (root mean square, with the stretches' anharmonicity taken out), which just misses our bar of 5%. This defect's two were 8% low and 5% high. HSE06's gap of amorphous InGaZnO₄ is 21% under measured ones, and DD-PBE0's and HISS's are 8 to 9% over.", "cell": {"atoms": "In60 Ga6 Zn6 O105", "side_Å": 13.34, "film's_density_g/cm³": 6.57}, "site": "cell 1, site 130 (In3), an O that was chosen at random, apart from its cell's others", "that_O_in_the_perfect_film": {"its_metals_(and_how_many_O_each_has)": "In at 2.09 Å (5 O), In at 2.15 Å (5 O), In at 2.18 Å (6 O)", "Bader_charge_e": -1.28, "electron's_potential_energy_over_the_mean_at_O_eV": 0.04, "atoms_within_3.5_Å_xyz": "O 0.00 0.00 0.00; In 2.04 -0.12 -0.44; In -0.79 -1.90 0.63; In -0.28 2.16 -0.07; O 1.67 2.01 -0.94; In -1.88 -0.08 -2.14; O -2.50 -1.36 -0.49; O -0.15 -1.01 -2.74; O 2.35 -1.34 1.37; O -1.31 1.99 -2.10; O -0.67 -1.67 2.68; Zn 0.62 -2.56 -1.89; O -2.29 2.24 0.51; Zn 1.19 -0.96 2.93; O 0.58 -3.40 -0.15"}, "cell's_gap_eV": {"r²SCAN": 1.03, "HSE06": 2.08, "DD-PBE0": 2.76, "HISS": 2.98, "HSE06, relaxed": 2.15}, "calculated_static_permittivity_in_the_correction": 14.6, "charges": [{"charge": "+1", "starting_structures": "27", "hydrogen_is": "H on metal", "hydrogen": [{"nearest_O_Å": 2.709, "its_metals": "In at 1.90 Å (5 O), In at 2.25 Å (4 O)", "Bader_charge_e": -0.47}], "from_the_chosen_site_Å": 0.27, "film's_change": {"furthest_move": "O by 0.28 Å", "bonds_broken": "1 In–O"}, "atoms_within_3.5_Å_xyz": "H 0.00 0.00 0.00; In 1.86 0.03 -0.41; In -1.03 -1.88 0.69; In -0.51 2.49 -0.09; O 1.39 2.13 -0.93; O -0.33 -0.78 -2.67; O 2.15 -1.19 1.38; O -2.59 -1.10 -0.45; O -0.86 -1.24 2.60; Zn 0.42 -2.37 -1.87; In -2.13 0.08 -2.19; Zn 1.02 -0.75 2.94; O 0.37 -3.24 -0.16; O 2.31 -1.78 -1.50; O -2.45 2.20 0.51; O -1.53 2.17 -2.08", "H's_wavenumbers_cm⁻¹": [1221, 717, 556], "formation_energy_eV": {"r²SCAN": 2.9, "HSE06": 2.78, "DD-PBE0": 3.09, "HISS": 3.35, "HSE06, relaxed": 2.79}, "of_which_the_images'_correction_in_r²SCAN_eV": 0.08, "a_lower_form_one_hop_away": {"hop": "from H on metal to a hydroxyl", "barrier_in_r²SCAN_eV": 0.89, "formation_energy_eV": {"r²SCAN": 2.36, "HSE06": 2.27, "DD-PBE0": 2.59, "HISS": 3.12, "HSE06, relaxed": 2.3}}, "to_add_for_a_free_energy_eV": {"for its O, against 0.2 bar of O₂": {"100 °C": -0.37}, "for its H, against 0.05 bar of H₂": {"100 °C": 0.27, "250 °C": 0.38}, "note": "Those two gases can't be in equilibrium together. In H₂, water sets a far lower potential for O, which wasn't calculated."}}, {"charge": "0", "starting_structures": "3, of which 1 trapped their charge elsewhere in the film and 2 gave electrons to the conduction band"}, {"charge": "−1", "starting_structures": "72, of which 52 gave electrons to the conduction band and 3 trapped their charge elsewhere in the film", "hydrogen_is": "H on metal", "hydrogen": [{"nearest_O_Å": 2.596, "its_metals": "In at 1.82 Å (5 O), In at 1.99 Å (4 O)", "Bader_charge_e": -0.44}], "trapped_electrons": {"of_the_highest_filled_level": "In with 4 O has 23% (and gains 0.72 e), In with 4 O has 9% (and gains 0.31 e)", "closest_of_those_metals": "In–In at 3.28 Å, against 3.51 in the perfect film"}, "from_the_chosen_site_Å": 2.56, "film's_change": {"furthest_move": "O by 0.98 Å", "move_over_0.5_Å": "1 O and 1 Zn", "bonds_broken": "1 In–O and 1 Zn–O"}, "atoms_within_3.5_Å_xyz": "H 0.00 0.00 0.00; In -1.00 0.04 1.52; In 0.89 -1.39 -1.11; O 1.53 -1.92 0.83; O -0.82 -0.81 -2.40; O -2.68 0.79 0.00; O -1.00 2.22 1.56; O -0.70 2.64 -1.42; O -1.30 -2.08 1.87; O 2.13 1.53 1.87; Ga -1.94 2.64 0.01; O 0.14 -0.05 3.32; In -2.82 -0.16 -1.90; O -0.37 -3.24 -1.02; Zn 3.12 -0.99 1.15", "H's_wavenumbers_cm⁻¹": [1499, 863, 601], "trapped_electrons'_Kohn–Sham_level_eV": {"r²SCAN": 0.01, "HSE06": -0.43, "DD-PBE0": -1.06, "HISS": -0.85, "HSE06, relaxed": -0.52}, "formation_energy_eV": {"r²SCAN": 5.08, "HSE06": 4.8, "DD-PBE0": 4.52, "HISS": 4.89, "HSE06, relaxed": 4.75}, "of_which_the_images'_correction_in_r²SCAN_eV": 0.09, "to_add_for_a_free_energy_eV": {"for its O, against 0.2 bar of O₂": {"100 °C": -0.37}, "for its H, against 0.05 bar of H₂": {"100 °C": 0.3}, "note": "Those two gases can't be in equilibrium together. In H₂, water sets a far lower potential for O, which wasn't calculated."}}], "level_(+1/−1)_from_the_conduction_edge_eV": {"r²SCAN": 1.09, "HSE06": 1.01, "DD-PBE0": 0.71, "HISS": 0.77, "HSE06, relaxed": 0.98}, "that_level_with_the_lower_forms_one_hop_away_eV": {"r²SCAN": 1.36, "HSE06": 1.27, "DD-PBE0": 0.96, "HISS": 0.89, "HSE06, relaxed": 1.23}, "stable_charge_at_the_conduction_edge,_before_any_hop": {"r²SCAN": "+1", "HSE06": "+1", "DD-PBE0": "+1", "HISS": "+1", "HSE06, relaxed": "+1"}, "those_methods_agree_on_it": true, "formation_energy_of_this_site's_vacancy_with_no_H,_before_any_settling_elsewhere,_by_charge_eV": {"+2": {"r²SCAN": 2.94, "HSE06": 2.96, "DD-PBE0": 3.58, "HISS": 3.99, "HSE06, relaxed": 3.03}, "0": {"r²SCAN": 3.56, "HSE06": 3.35, "DD-PBE0": 3.38, "HISS": 3.85, "HSE06, relaxed": 3.34}}, "energy_of_filling_it_from_H₂,_for_each_H,_with_electrons_at_the_conduction_edge_eV": {"from charge 0 to +1": {"r²SCAN": -0.66, "HSE06": -0.57, "DD-PBE0": -0.29, "HISS": -0.5, "HSE06, relaxed": -0.55}, "from charge +2 to +1": {"r²SCAN": -0.04, "HSE06": -0.17, "DD-PBE0": -0.48, "HISS": -0.64, "HSE06, relaxed": -0.24}}, "notes": ["At charge −1, in r²SCAN, the highest filled level lies over the conduction edge or within 0.3 eV of it, so in a larger cell the band may take its electrons."], "note_on_the_runs": "A run of rough relaxations has up to four, with the time of all and the steps of the longest.", "run_times": ["rough r²SCAN relaxations of a search, in our DFT code, 14 runs (177 atoms): 66 to 575 s each on 8 vCPUs (AMD EPYC).", "relaxations with a learned potential, and not DFT, 2 runs (177 atoms): 4 to 7 s each on one shared H100.", "rough r²SCAN relaxations of a search, in our DFT code, 27 runs (177 atoms): 126 to 3,453 s each on 4 vCPUs (AMD EPYC, Intel Xeon).", "r²SCAN relaxation and single point, in our DFT code, 2 runs (177 atoms): 279 to 539 s each on 8 vCPUs (AMD EPYC, Intel Xeon).", "single points in HSE06, DD-PBE0, HISS, with the search for lower states, in our DFT code, 2 runs (177 atoms): 39 to 46 s each on one H200.", "HSE06 relaxation and single point, in our DFT code, 2 runs (177 atoms): 21 to 29 s each on one H200.", "r²SCAN force constants by finite differences, in our DFT code, 3 runs (177 atoms): 196 to 342 s each on 8 vCPUs (AMD EPYC).", "single points in HSE06, DD-PBE0, HISS, with the search for lower states, in our DFT code (177 atoms): 42 s on one H100.", "HSE06 relaxation and single point, in our DFT code (177 atoms): 25 s on one H100.", "the molecule O₂ in each method, in our DFT code (2 atoms): 82 s on one H200.", "the molecule H₂ in each method, in our DFT code (2 atoms): 65 s on one H200.", "r²SCAN relaxation and single point, in our DFT code (177 atoms): 14 s on one H200.", "single points in r²SCAN, HSE06, DD-PBE0, HISS, with the search for lower states, in our DFT code (177 atoms): 138 s on one H200.", "single points in HSE06, with the search for lower states, in our DFT code (177 atoms): 45 s on one H200."]}